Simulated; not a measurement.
{"series": "Ni(cyclo[C(CHCH3)CHCHCHCH])(EtCp)* (EtCp is ethylcyclopentadienyl, C7H9), on the clean faces of conductors", "what_changes": "the face", "about": "These values are gathered from the members' own records, and the series may have further members that aren't given here. A pair of members is compared in the methods that have both. The methods disagree on it if two put it in opposite orders, each by more than any stated margin, and it's otherwise too close to tell if one is within that margin. Signs are counted likewise. A percentage is null where the mean size is within the margin. Agreement between methods doesn't show that they're right.", "quantities": [{"quantity": "the energy of Ni(solid) + 14 CH4(g) → Ni(cyclo[C(CHCH3)CHCHCHCH])(EtCp)* + 19.5 H2(g), in eV", "methods_and_checks": ["Plane-wave PAW DFT. rev-vdW-DF2 made the structures and vibrations, from starts that learned potentials proposed, and r²SCAN+rVV10, optB88-vdW and RPBE are single points on those structures. optB88-vdW is close kin to rev-vdW-DF2, so their agreement shows little, and RPBE has no dispersion, so it binds large fragments too weakly. A star marks what is adsorbed. Each fragment is alone in its cell on a clean face, where a film that grows is crowded and rough. Energies are electronic, with no zero-point energy unless they say so. Against 9 binding energies of H, O and small molecules on Ru, Rh and Ir, derived from measurements, the mean absolute error was 0.33 eV (29% of the mean size) in rev-vdW-DF2, 0.49 (43%) in r²SCAN+rVV10, 0.33 (29%) in optB88-vdW and 0.29 (25%) in RPBE. In rev-vdW-DF2, all of them were too strong. RPBE's error is mostly that of NH₃ and two alkanes, which it binds too weakly or not at all. In rev-vdW-DF2, 7 differences between them of over 0.2 eV (0.61 on average) were 25% off, and 100% had the right sign. So rev-vdW-DF2 missed our pass mark (0.2 eV and 25%, with differences under 50% off and 85% right in sign). Trends between faces are barely tested. No measured case had a halogen, a precursor or a large ligand, or was on Mo or a compound. In all 26 whole reactions that were checked against tabulated enthalpies (of metal halides, carbonyls and RuO₄), all four methods put the way from the gaseous precursor to the film too far uphill, by a mean 1.6 to 1.9 eV a molecule (47% to 57% of the mean size). Their spread doesn't show this error, and how it's shared among the steps is unknown."], "members": [{"member": "Ni(111)", "note": "It changes the cell's moment by -3.1 μB in rev-vdW-DF2, but by -0.6 in r²SCAN+rVV10, so their magnetic states may differ. It has a ring that lies on the slab, and holds its Ni by only one carbon, so it's well on the way to splitting.", "rev-vdW-DF2": 11.89, "r²SCAN+rVV10": 13.44, "optB88-vdW": 12.04, "RPBE": 17.44}, {"member": "NiAl(100)", "note": "It is 0.38 eV higher in rev-vdW-DF2 in the lowest pose found with no bond past the usual limit.", "rev-vdW-DF2": 10.19, "r²SCAN+rVV10": 11.79, "optB88-vdW": 10.02, "RPBE": 14.54}, {"member": "NiAl(110)", "note": "It has a ring that lies on the slab, and holds its Ni by only one carbon, so it's well on the way to splitting.", "rev-vdW-DF2": 14.01, "r²SCAN+rVV10": 15.62, "optB88-vdW": 13.99, "RPBE": 18.39}, {"member": "NiSi(010)", "note": "It has a ring that lies on the slab, and holds its Ni by only one carbon, so it's well on the way to splitting. ", "rev-vdW-DF2": 11.79, "r²SCAN+rVV10": 13.06, "optB88-vdW": 11.79, "RPBE": 16.48}, {"member": "NiSi(111)", "note": "In DFT 1 of its 6 starts didn't stay whole, and the lowest of those became Ni(cyclo[C(CHCH3)CHCHCHCH])* + (EtCp)*, so this minimum may be a high and short-lived one, whose energy is no guide to how strongly the face binds it.", "rev-vdW-DF2": 11.95, "r²SCAN+rVV10": 13.41, "optB88-vdW": 11.9, "RPBE": 16.64}, {"member": "NiSi₂(111)", "rev-vdW-DF2": 12.34, "r²SCAN+rVV10": 13.95, "optB88-vdW": 12.12, "RPBE": 16.44}, {"member": "Ni₂Al₃(10-11)", "note": "In DFT 1 of its 4 starts didn't stay whole, and the lowest of those became Ni(cyclo[C(CHCH3)CHCHCHCH])* + (EtCp)*, so this minimum may be a high and short-lived one, whose energy is no guide to how strongly the face binds it.", "rev-vdW-DF2": 10.88, "r²SCAN+rVV10": 12.67, "optB88-vdW": 10.65, "RPBE": 14.86}, {"member": "δ-Ni₂Si(100)", "note": "It has a ring that lies on the slab, and holds its Ni by only one carbon, so it's well on the way to splitting.", "rev-vdW-DF2": 10.89, "r²SCAN+rVV10": 12.34, "optB88-vdW": 11.07, "RPBE": 15.6}], "agreement": {"margin": 0.05, "all methods but RPBE": {"on_each_member's_sign": {"agree": 8, "disagree": 0}, "on_each_pair's_order": {"agree": 26, "disagree": 2}}, "all methods": {"on_each_member's_sign": {"agree": 8, "disagree": 0}, "on_each_pair's_order": {"agree": 23, "disagree": 4, "too_close_to_tell": 1}}, "r²SCAN+rVV10 against rev-vdW-DF2": {"on_each_member's_sign": {"agree": 8, "disagree": 0}, "on_each_pair's_order": {"agree": 26, "disagree": 0, "too_close_to_tell": 2}, "mean_difference": 1.54, "mean_absolute_difference_as_percent_of_the_mean_size": 13.1, "mean_absolute_difference_in_changes_between_members_as_percent_of_their_mean_size": 13.2}, "optB88-vdW against rev-vdW-DF2": {"on_each_member's_sign": {"agree": 8, "disagree": 0}, "on_each_pair's_order": {"agree": 26, "disagree": 1, "too_close_to_tell": 1}, "mean_difference": -0.045, "mean_absolute_difference_as_percent_of_the_mean_size": 1.1, "mean_absolute_difference_in_changes_between_members_as_percent_of_their_mean_size": 14.1}, "RPBE against rev-vdW-DF2": {"on_each_member's_sign": {"agree": 8, "disagree": 0}, "on_each_pair's_order": {"agree": 23, "disagree": 3, "too_close_to_tell": 2}, "mean_difference": 4.56, "mean_absolute_difference_as_percent_of_the_mean_size": 38.8, "mean_absolute_difference_in_changes_between_members_as_percent_of_their_mean_size": 41.2}}}]}